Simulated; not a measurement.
{"formula": "Zr2(AsO4)2(SO4)", "space_group": "Cc", "property": "electronic permittivity and Born charges", "method": {"name": "HSE06 perturbation theory, with the ions held, on the structure from r²SCAN", "program": "dft", "known_error": "In our tests of HSE06 on 19 crystals without moments, the electronic permittivity was typically 2% from the measured one, and at worst 35% too low."}, "notes": ["The indices and the reflectance, at normal incidence, hold well below the gap and above the vibrations, and the polarisability is by Clausius and Mossotti's relation. A single permittivity is a mean over directions, and the single index and the reflectance follow from the mean electronic permittivity. The principal indices are listed lowest first, and the birefringence is their spread.", "Tensors have x along a and y in the plane of a and b, and a Born tensor is that of the atom at its site's listed position, with a row for each direction of the field. An element's sites are numbered in the structure's order.", "The structure's stability wasn't tested in HSE06.", "The remaining notes are on the crystal's structure and ground state.", "The gap in r²SCAN is typically 20 to 30% too narrow, by our tests."], "structure": {"cell": {"a": 15.837, "b": 9.092, "c": 9.525, "beta": 124.76}, "sites": [["Zr", "4a", 0, 0.2485, 0], ["Zr", "4a", 0.2227, 0.2493, 0.6481], ["As", "4a", 0.1065, 0.032, 0.8182], ["As", "4a", 0.253, 0.3945, 0.3323], ["S", "4a", 0.4692, 0.1085, 0.8229], ["O", "4a", 0.0233, 0.0709, 0.1476], ["O", "4a", 0.0377, 0.1417, 0.8588], ["O", "4a", 0.0625, 0.3224, 0.4693], ["O", "4a", 0.1433, 0.3247, 0.1662], ["O", "4a", 0.1772, 0.1351, 0.7772], ["O", "4a", 0.1857, 0.0751, 0.486], ["O", "4a", 0.2591, 0.3742, 0.5121], ["O", "4a", 0.2568, 0.4256, 0.8017], ["O", "4a", 0.3484, 0.3028, 0.3446], ["O", "4a", 0.3789, 0.1775, 0.8056], ["O", "4a", 0.4684, 0.0496, 0.3555], ["O", "4a", 0.4634, 0.1274, 0.6647]], "relaxed_in": "r²SCAN", "starting_structure": "a guess, made by putting other elements into another crystal's structure, and relaxing or resizing it with learned potentials"}, "values": {"electronic_permittivity": 2.72, "refractive_index": 1.65, "principal_refractive_indices": [1.632, 1.659, 1.66], "birefringence": 0.029, "reflectance_below_the_gap": 0.06, "electronic_polarisability_Å3_per_formula_unit": 24.5, "electronic_permittivity_tensor": [[2.75, 0, -0.03], [0, 2.75, 0], [-0.03, 0, 2.67]], "born_charges_e": [{"site": "Zr1", "mean": 5.67, "tensor": [[5.87, -0.02, 0.38], [0.43, 5.52, 0.31], [0.08, -0.02, 5.61]]}, {"site": "Zr2", "mean": 5.77, "tensor": [[5.69, 0.52, -0.3], [0.08, 6.02, 0.37], [-0.58, 0.1, 5.6]]}, {"site": "As1", "mean": 4.24, "tensor": [[4.08, -0.04, -0.6], [0.11, 4.55, -0.07], [-0.94, 0.03, 4.09]]}, {"site": "As2", "mean": 4.27, "tensor": [[4.54, 0.12, 0.05], [0.5, 4.21, -0.32], [0.62, -1.0, 4.05]]}, {"site": "S", "mean": 4.36, "tensor": [[4.6, 0.11, 0.1], [0.25, 4.45, -0.4], [0.66, -0.89, 4.03]]}, {"site": "O1", "mean": -1.97, "tensor": [[-1.11, -0.04, 0.1], [-0.05, -2.45, 1.21], [0.15, 1.29, -2.35]]}, {"site": "O2", "mean": -2.16, "tensor": [[-2.76, 1.3, 1.04], [1.26, -2.04, -0.7], [1.26, -0.82, -1.7]]}, {"site": "O3", "mean": -1.78, "tensor": [[-1.84, 0.6, -1.13], [0.6, -1.33, 0.65], [-1.02, 0.54, -2.17]]}, {"site": "O4", "mean": -2.12, "tensor": [[-2.22, -0.69, -1.26], [-0.87, -1.6, -0.84], [-1.27, -0.6, -2.53]]}, {"site": "O5", "mean": -2.2, "tensor": [[-2.83, -1.3, 0.97], [-1.43, -2.14, 0.73], [1.21, 0.78, -1.63]]}, {"site": "O6", "mean": -2.04, "tensor": [[-1.1, -0.01, 0.06], [0.02, -2.58, -1.4], [0.1, -1.32, -2.43]]}, {"site": "O7", "mean": -2.04, "tensor": [[-2.29, -0.74, 1.15], [-0.67, -1.51, 0.69], [1.03, 0.81, -2.33]]}, {"site": "O8", "mean": -2.21, "tensor": [[-1.19, 0.49, 0.22], [0.49, -3.67, -1.31], [0.16, -1.43, -1.76]]}, {"site": "O9", "mean": -2.16, "tensor": [[-3.41, 0.92, -1.12], [0.69, -1.38, 0.36], [-1.24, 0.55, -1.7]]}, {"site": "O10", "mean": -1.94, "tensor": [[-3.16, 0.92, -0.82], [0.9, -1.33, 0.38], [-1.12, 0.57, -1.35]]}, {"site": "O11", "mean": -1.96, "tensor": [[-1.01, 0.35, 0.1], [0.44, -3.53, -0.99], [0.08, -1.24, -1.33]]}, {"site": "O12", "mean": -1.72, "tensor": [[-1.85, -0.44, 1.07], [-0.51, -1.2, 0.65], [0.83, 0.51, -2.12]]}]}, "ground_state": {"method": "r²SCAN", "program": "dft", "energy_above_hull_meV_per_atom": 0, "magnetic_order": "none"}, "run_times": {"this_property": ["HSE06 single point (34 atoms, 9 k-points): 52 s on 16 vCPUs (Intel Xeon).", "HSE06 DFPT permittivity and Born charges with their ground state (34 atoms, 9 k-points, further k-points of its own for the field's response): 2.1 min on 32 vCPUs (Intel Xeon).", "Together these used 81 vCPU-minutes."]}}